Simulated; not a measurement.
{"formula": "ErU2O2S3", "space_group": "I4/mmm", "property": "a calculation that gave no result", "of": {"calculation": "small strains"}, "method": {"name": "small strains, for the crystal as relaxed in r²SCAN", "program": "Our DFT code for the ground state"}, "notes": ["The remaining notes are on the crystal's structure and ground state.", "Er is calculated as trivalent, with its 4f electrons held in the core, so their moment and levels are left out. Its PAW file is pslibrary's, regenerated with an added f projector that was set by agreement with VASP.", "A partly filled 5f shell has several states in r²SCAN, and a calculation can end in one that is up to 0.1 eV per atom above the lowest, with another gap and another ranking of the magnetic orders.", "The ground state's moments on uranium are the spins alone, without the orbital moments that spin–orbit coupling brings. The real moments on uranium, and their order, may be quite different, or they may vanish.", "r²SCAN puts the filled 5f levels of uranium too high and the empty ones too low, which can close a gap, and then makes its magnetic order unreliable.", "The ground state's values with spin–orbit coupling are our DFT code's without it, plus the changes that VASP finds in r²SCAN, since our DFT code can't add it with our PAW files that hold 4f electrons in the core.", "r²SCAN can give a metal moments that are too large, or that the real one lacks, and can choose the wrong order."], "caution": "The crystal's structure or ground state is in some doubt; see the notes after the results.", "structure": {"cell": {"a": 3.843, "c": 20.909}, "sites": [["Er", "2a", 0, 0, 0], ["U", "4e", 0, 0, 0.3136], ["O", "4d", 0, 0.5, 0.25], ["S", "2b", 0, 0, 0.5], ["S", "4e", 0, 0, 0.1278]], "relaxed_in": "r²SCAN", "starting_structure": "a calculated one from the Materials Project"}, "ground_state": {"method": "r²SCAN", "program": "our DFT code", "energy_above_hull_meV_per_atom": 0, "magnetic_order_without_4f_moments": "ferromagnetic", "kind_of_order_is_decided_in_this_method": false}, "notes_on_the_results": {"notes": ["A strained cell's calculation didn't finish.", "The remaining notes are on the crystal's structure and ground state.", "The magnetic order is undecided, since an order that lay near or below parallel spins in rougher runs has no final run on this structure.", "A distortion to a lower symmetry strains the crystal by up to 0.7% and shifts atoms by up to 0.05 Å, which is averaged out in the structure that is given.", "Spin–orbit coupling takes the ground state's density of states at the Fermi level from 0.36 to 0.44 per eV per atom."]}, "run_times": {"this_calculation": ["Our DFT code, r²SCAN relaxation in a fixed cell for the elastic constants, out of memory (32 atoms, 12×12×12 k-mesh, spin-polarised): 86 s on 32 vCPUs (Intel Xeon)."]}}